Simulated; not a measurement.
{"formula": "ZnF2", "space_group": "P4_2/mnm", "property": "the elastic constants, and the bulk, shear and Young's moduli", "method": {"name": "small strains, starting from the crystal as relaxed in r²SCAN", "program": "VASP 6.6.1", "run_in": "r²SCAN", "as_run": ["VASP strained the relaxed crystal, in r²SCAN."], "in_general": "The cell is strained slightly along each independent direction, its atoms are relaxed, and the elastic constants are read from the stresses, in the ground state's own method and magnetic order. The moduli are Hill's means for a dense polycrystal at 0 K. They say how a perfect crystal gives at first, and nothing of when it yields or breaks. Our DFT code, VASP or ABINIT gives the forces and stresses, and our own scripts fit the constants to them. Outside our DFT code they also relax the atoms, and they correct VASP's stress for its cutoff."}, "notes": ["VASP strained the relaxed crystal, in r²SCAN."], "caution": "Some of these results are doubtful; see the notes after them.", "structure": {"cell": {"a": 4.709, "c": 3.13}, "sites": [["Zn", "2a", 0, 0, 0], ["F", "4f", 0.3033, 0.3033, 0]], "relaxed_in": "r²SCAN", "starting_structure": "a measured one from the Crystallography Open Database"}, "values": {"bulk_modulus_in_GPa": 117, "shear_modulus_in_GPa": 37, "Young's_modulus_in_GPa": 100}, "notes_on_the_results": {"notes": ["Elastic constants in GPa (atoms relaxed under strains of about 1%, x along a and y in the plane of a and b): C₁₁ = 131, C₁₂ = 105, C₁₃ = 97.7, C₃₃ = 206, C₄₄ = 36.7, C₆₆ = 86.4.", "A polycrystal, by Hill's mean: bulk modulus 117 GPa, shear modulus 36.7 GPa, Young's modulus 99.6 GPa, Poisson's ratio 0.36. The crystal is so anisotropic that the mean is only a rough guide, since Reuss's and Voigt's bounds put the shear modulus between 30.1 and 43.2 GPa."]}, "run_times": {"this_calculation": ["The learned potential PET-OMat, finite-difference Hessian to precondition DFT's relaxation, 5 runs (6 atoms): 8 to 21 s each on 4 vCPUs (AMD EPYC), summing to 81 s.", "VASP, r²SCAN relaxation in a fixed cell for the elastic constants, 2 runs (6 atoms, 250 k-points, 3 steps): 82 s to 2.2 min each on 16 vCPUs.", "VASP, r²SCAN relaxation in a fixed cell for the elastic constants, 3 runs (6 atoms, 250 k-points): from 59 s (1 step) to 2.1 min (2 steps) on 4 vCPUs (AMD EPYC), summing to 5.1 min.", "Together these used 83 vCPU-minutes."]}}